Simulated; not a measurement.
{"formula": "Hf3Ni4Bi4", "space_group": "I-42m", "property": "orbital make-up of the electronic states", "method": {"name": "r²SCAN, with Löwdin's projections of the states", "program": "our DFT code", "known_error": "In our tests on 61 crystals, our DFT code and VASP agreed within 0.05 eV on a centre and 1 point on a share nine times in ten, but another choice of orbitals often changes a share by 10 to 60% of itself, and typically moves a centre by 0.1 eV, or by 0.3 for an early metal's d and 0.7 for a metal's p."}, "notes": ["Our DFT code projects the states on free atoms' orbitals, made orthogonal by Löwdin's method, and our own script averages over energy, so counts and shares are approximate.", "A shell's centre is the mean energy of the middle 80% of its filled states, over all its element's atoms, and its marks are the means around their 10% and 90% points. Its count includes its share of the bonds, so a formally empty shell has one too.", "Energies are from the valence-band top, and states are counted down to −12 eV, or −17 for Hf 5d, Bi 6s and Bi 6p. A shell may have gaps between its marks, so its centre is a mean and needn't be a level. Weight in a distant band can pull a mark far out, and the centre too.", "The shares of the highest filled and the lowest empty state are means over any states that are degenerate with them. Those within 0.3 eV can differ, since a flatter band nearby can outweigh that state.", "The rest of the states lies in shells that aren't named, such as most elements' outer s, or in no orbital, as between the atoms. Most metals' empty p shells aren't projected on, so their neighbours' counts and shares take in part of that weight.", "These states are calculated without spin–orbit coupling, which would split Bi 6p and Hf 5d.", "The remaining notes are on the crystal's structure and ground state.", "Without spin–orbit coupling, the gap in r²SCAN of a compound of Pb, Bi or Po can be far wider than the real one, as it is in PbTe and Bi₂Te₃."], "structure": {"cell": {"a": 6.18, "c": 12.161}, "sites": [["Hf", "2a", 0, 0, 0], ["Hf", "4d", 0, 0.5, 0.25], ["Ni", "8i", 0.2339, 0.2339, 0.1305], ["Bi", "4c", 0, 0.5, 0], ["Bi", "4e", 0, 0, 0.2686]], "relaxed_in": "r²SCAN", "starting_structure": "a calculated one from the Open Quantum Materials Database"}, "values": {"filled_shells": {"Hf 5d": {"electrons_per_atom": 3.1, "centre_eV": -2.36, "lower_mark_eV": -6.6, "upper_mark_eV": -0.4}, "Ni 3d": {"electrons_per_atom": 8.9, "centre_eV": -1.99, "lower_mark_eV": -3.2, "upper_mark_eV": -1.0}, "Bi 6s": {"electrons_per_atom": 1.6, "centre_eV": -11.37, "lower_mark_eV": -12.1, "upper_mark_eV": -8.3}, "Bi 6p": {"electrons_per_atom": 3.6, "centre_eV": -3.13, "lower_mark_eV": -5.3, "upper_mark_eV": -0.8}}, "shares_within_0.3_eV_of_the_valence_band_top_percent": {"Hf 5d": 49, "Bi 6p": 25, "Ni 3d": 18, "Bi 6s": 1, "the rest": 7}, "shares_within_0.3_eV_of_the_conduction_band_bottom_percent": {"Hf 5d": 39, "Ni 3d": 37, "Bi 6p": 15, "Bi 6s": 3, "the rest": 6}, "shares_of_the_highest_filled_state_percent": {"Bi 6p": 40, "Hf 5d": 38, "Ni 3d": 14, "the rest": 9}, "shares_of_the_lowest_empty_state_percent": {"Ni 3d": 42, "Hf 5d": 30, "Bi 6p": 10, "Bi 6s": 8, "the rest": 11}}, "ground_state": {"method": "r²SCAN", "program": "our DFT code", "energy_above_hull_meV_per_atom": 0, "magnetic_order": "none"}, "run_times": {"this_property": ["Our DFT code, r²SCAN single point with density of states (11 atoms, 6×6×6 k-mesh, 10×10×10 k-mesh for the density of states): 50 s on 16 vCPUs (AMD EPYC)."]}}